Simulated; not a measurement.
{"formula": "CeI2Br", "space_group": "P2_1/m", "property": "Bader charges", "method": {"name": "r²SCAN+U (U = 1 eV on Ce), with Bader's analysis of the density", "program": "our DFT code", "known_error": "In our tests on over 100 crystals, our DFT code's and VASP's mean charges of an element differed by 0.01 e in the median, and by about 0.3 e at most, in perchlorates, where our DFT code's match a calculation with all the electrons."}, "notes": ["A Bader charge is not an oxidation state: in a salt it's usually smaller, and in an alloy it also counts how the atoms share the space.", "Our own script averages the atoms' charges, and gives any maximum of the density on a bond between two like atoms of a non-metal or metalloid to those atoms.", "The values leave out spin–orbit coupling.", "The remaining notes are on the crystal's structure and ground state.", "In our tests on UO₂, CeO₂ and CeF₃, the gap in r²SCAN+U was about 1 to 3 eV too narrow (against the measured gaps in Chen and Kaltsoyannis, J. Phys. Chem. C 126, 11426, 2022; Lukens et al., Chemical Science, 2023; and Itoh et al., Journal of Luminescence, 2009).", "With spin–orbit coupling a gap in r²SCAN+U is usually too narrow, so it needn't be nearer the real one than the gap without.", "r²SCAN+U can choose the wrong magnetic order, or give one to a crystal that really has none."], "caution": "The crystal's structure or ground state is in some doubt; see the notes after the results.", "structure": {"cell": {"a": 8.368, "b": 4.51, "c": 8.722, "beta": 115.56}, "sites": [["Ce", "2e", 0.159, 0.25, 0.3332], ["I", "2e", 0.1236, 0.25, 0.9027], ["I", "2e", 0.5783, 0.25, 0.7072], ["Br", "2e", 0.82, 0.25, 0.4223]], "relaxed_in": "r²SCAN+U (U = 1 eV on Ce)", "starting_structure": "a calculated one from the Open Quantum Materials Database"}, "values": {"mean_charges_e": {"Ce": 1.92, "I": -0.62, "Br": -0.69}, "mean_basin_volumes_Å3": {"Ce": 21.5, "I": 44.2, "Br": 32.7}}, "ground_state": {"method": "r²SCAN+U", "program": "our DFT code", "energy_above_hull_meV_per_atom": 15, "magnetic_order": "ferromagnetic", "kind_of_order_is_decided_in_this_method": false}, "notes_on_the_results": {"notes": ["The basins leave out 4% of the cell, where the density is under 0.001 electrons per bohr³.", "The remaining notes are on the crystal's structure and ground state.", "The magnetic order is undecided, since the lowest states are too close to rank with confidence."]}, "run_times": {"this_property": ["Our DFT code, r²SCAN+U single point with Bader charges (8 atoms, 128 k-points, spin-polarised): 1.8 min on 16 vCPUs (Intel Xeon)."]}}